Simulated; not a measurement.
{"formula": "Sc2PTe", "space_group": "P6_3/mmc", "property": "optical response and colour of a metal", "method": {"name": "r²SCAN", "program": "dft", "known_error": "In our tests on 21 metals, its reflectance near 633 nm missed the measured one by 4 percentage points in the median, but by 19 to 28 in copper, TiN and AuAl₂, and in an earlier test by 38 in VN."}, "notes": ["The spectrum is that of independent particles, without local fields or spin–orbit coupling. The free electrons' damping isn't calculated, but taken as 0.1 eV. The transitions between bands are smeared by 0.1 eV, and their lifetimes, which would smooth peaks and dips, are left out.", "A reflectance is a flat surface's at normal incidence, and the colour is that of its mirror reflection in daylight. They and ε are means over polarisations. The film is free-standing and has that mean ε, and the sunlight is AM1.5G. The sphere is far smaller than the wavelength, and a value for a range is a mean over photon energy. The dip is the lowest clear local minimum from 390 to 750 nm, and its place is only rough.", "The lowest plasmon is taken as the first energy at which ε₁ rises through zero with an ε₂ under 2, or under 5 if that zero is sharp. The strongest peak of energy loss can lie far higher. Over 8 eV ε₁ often grazes zero, so the plasmon can be many eV wide, and another zero could have counted. Its energy hasn't been tested against measurement."], "caution": "The crystal's structure or ground state is in some doubt; see the notes after the results.", "structure": {"cell": {"a": 3.899, "c": 13.25}, "sites": [["Sc", "4f", "1/3", "2/3", 0.6039], ["P", "2a", 0, 0, 0], ["Te", "2c", "1/3", "2/3", 0.25]], "relaxed_in": "r²SCAN", "starting_structure": "a guess, made by putting other elements into another crystal's structure, and relaxing or resizing it with learned potentials"}, "values": {"unscreened_plasma_energy_of_free_electrons_eV": 3.35, "least_unscreened_plasma_energy_over_polarisations_eV": 0.96, "polarisation_of_plasmon_and_onset": "across c", "lowest_plasmon_eV": 17.21, "interband_onset_eV": 0.74, "reflectance_percent": {"450 nm": 35, "550 nm": 36, "633 nm": 39, "650 nm": 39}, "permittivity_at_633_nm": {"ε1": 7.9, "ε2": 14}, "dip_in_reflectance": {"wavelength_nm": 480, "reflectance_percent": 32}, "interband_ε2": {"0.5 eV": 0.02, "0.75 eV": 1.5, "1 eV": 6.3, "1.25 eV": 8.6, "1.5 eV": 9.7, "2 eV": 14, "3 eV": 9.8, "5 eV": 8.6}, "colour_CIELAB": {"L*": 67, "a*": 4, "b*": 2, "C*": 5}, "sunlight_absorbed_by_an_opaque_piece_percent": 59, "daylight_through_a_10_nm_film_percent": 38, "width_of_hyperbolic_range_eV": 0.53, "absorption_of_a_small_sphere_in_water_um2_per_um3": {"400 to 700 nm": 13, "700 to 1350 nm": 7.5}, "mean_interband_ε2_from_800_to_2500_nm": 5.5}, "ground_state": {"method": "r²SCAN", "program": "dft", "energy_above_hull_meV_per_atom": 0, "magnetic_order": "none"}, "notes_on_the_results": {"notes": ["The free electrons' plasma energy is 3.35 eV (4.0 across c and 1.0 along c). The plasmon is given for light polarised across c, where the crystal conducts best. That polarisation's ε₁ first rises through zero at 0.96 eV, but with an ε₂ of 7.5 that is too damped to count as a plasmon. The lowest zero that is sharp, or has little loss, is the plasmon at 17.21 eV.", "Up to 8 eV, the mean ε₂ of the transitions between bands has local peaks of 14 at 2.0 eV, 11 at 2.9 eV and 12 at 4.1 eV. For light polarised across c, the ε₂ of the transitions between bands first reaches 1 at 0.74 eV. A clear window, in which it stays under 1 just above the plasmon, is looked for only where the plasmon lies under 5 eV.", "At 633 nm, by axis, ε is 5.1 + 8.0i across c and 13 + 26i along c. Depending on the polarisation, it reflects 32% across c and 53% along c, a contrast of 21 points.", "Between 0.5 and 5 eV, a small sphere of it in water absorbs with its most prominent peak at 0.86 eV, where its cross-section for each volume is 11 μm² per μm³ and ε is −3.9 + 5.9i for the polarisation that absorbs most. By 5 eV that cross-section has risen further, to 51. The sphere's plasmon needs ε₁ near −3.5 and a small ε₂.", "From 0.3 eV, the lowest energy that is looked at, to 0.83 eV the crystal is hyperbolic: ε₁ is negative for one polarisation and positive for another, and in both larger in size than ε₂. The loss matters least at 0.56 eV, where ε is −36 + 9.1i across c and 17 + 0.66i along c. Its upper end is set by the negative ε₁, and just beyond it ε is −5.0 + 5.6i across c.", "The remaining notes are on the crystal's structure and ground state.", "Learned potentials relaxed some other structures of this formula and put them higher, and DFT didn't calculate them, so one may still be lower."]}, "run_times": {"this_property": ["r²SCAN single point with independent-particle optics (8 atoms, 484 k-points, 114 bands, k·p interpolation between the k-points): 51 s on 4 vCPUs (AMD EPYC)."]}}